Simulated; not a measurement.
{"formula": "Fr3Rb2Br5", "space_group": "C2/m", "property": "refractive index and optical absorption", "method": {"name": "r²SCAN+rVV10 by independent particles, moved to HSE06's gap, without excitons, local fields, phonons or spin–orbit coupling", "program": "dft", "known_error": "In our tests on 54 crystals with direct gaps over 1.2 eV, it missed the refractive index measured below the gap by 3% on average, while Abbe numbers were about a quarter too high, and absorption near the edge was often only half the measured."}, "notes": ["The onsets rest on HSE06's gap, which is too narrow in such halides, and leave out excitons, which lower a real edge and so take back part of that error. In our tests on five, that gap lay from 1.5 eV under the measured edge of absorption to 0.3 above it.", "The remaining notes are on the crystal's structure and ground state.", "Nearly all the compounds of Fr from which the hull is built are copies of like elements' compounds, so a missing competing phase is likelier than usual.", "The gap of a halide in r²SCAN+rVV10 is typically 25 to 35% too narrow, by our tests.", "With spin–orbit coupling a gap in r²SCAN+rVV10 is usually too narrow, so it needn't be nearer the real one than the gap without."], "caution": "Some of these results are doubtful; see the notes after them.", "values": {"refractive_index_at_long_wavelengths": 1.64, "electronic_permittivity": 2.69, "refractive_index_at_589_nm": 1.66, "birefringence_at_long_wavelengths": 0.002, "birefringence_at_589_nm": 0.002, "abbe_number": 37, "onset_of_direct_absorption_at_1_per_μm_eV": 5.2, "onset_above_band_gap_eV": 0.03, "onset_of_direct_absorption_at_10_per_μm_eV": 6.12, "direct_absorption_at_589_nm_per_μm": 0, "efficiency_of_an_ideal_solar_cell_0.5_μm_thick_by_direct_absorption_percent": 0.0}, "structure": {"cell": {"a": 16.715, "b": 5.045, "c": 12.509, "beta": 119.87}, "sites": [["Fr", "2a", 0, 0, 0], ["Fr", "4i", 0.2092, 0, 0.7967], ["Rb", "4i", 0.4021, 0, 0.5926], ["Br", "2c", 0, 0, 0.5], ["Br", "4i", 0.1939, 0, 0.3195], ["Br", "4i", 0.4053, 0, 0.1162]], "relaxed_in": "r²SCAN+rVV10", "starting_structure": "a guess, made by putting other elements into another crystal's structure, with its cell estimated from like compounds, by learned potentials and a fit to DFT's volumes"}, "ground_state": {"method": "r²SCAN+rVV10", "program": "dft", "energy_above_hull_meV_per_atom": 41, "magnetic_order": "none"}, "notes_on_the_results": {"notes": ["Every transition is moved up by 0.68 eV, which makes the least direct gap 5.17 eV, as in HSE06. That is also its band gap.", "The transition across r²SCAN+rVV10's least direct gap, at Γ, is allowed: its Kane energy 2|p|²/m is 6.35 eV, as a mean over polarisations. That is summed over the 3 transitions within about 0.03 eV of the lowest.", "The polarisations' onsets lie close together: their spread, from where one reaches 1 per μm to where all do, is 0.03 eV.", "Up to 12 eV, the mean ε₂, smoothed by 0.1 eV, has peaks of 3.3 at 8.0 eV and 3.9 at 9.9 eV.", "Spin–orbit coupling, which is left out, narrows the least direct gap by 0.21 eV, and may move the onsets by as much."]}, "run_times": {"this_property": ["HSE06 single point with band energies (10 atoms, 16 k-points, bands at 4 k-points): 25 s on 16 vCPUs (Intel Xeon).", "r²SCAN+rVV10 single point with independent-particle optics, 2 runs (10 atoms, 48 k-points): 80 s (1 k-point for the optics, 34 empty bands) and 16 min (75 empty bands, k·p interpolation between the k-points) on 4 vCPUs (Intel Xeon).", "Together these used 76 vCPU-minutes."]}}